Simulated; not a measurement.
{"material": "amorphous SiO₂/largely crystalline HfO₂ with an oxide layer of 50% Gd and 50% La, at 10.9×10¹⁴ cations/cm²", "family": "thinner and thicker dipole layers between amorphous silica and largely crystalline hafnia", "design": {"dopant": "Gd", "codopant": "La", "share": 50, "cations": 12}, "added_cations_1e14_per_cm2": {"Gd": 5.44, "La": 5.44}, "method": "Learned potentials made this structure. NEP89 quenched the two films, and PET-MAD relaxed them, and then, with every mass set to 25 u, melted the middle of the stack at 5000 K, held it at 3200 K for 4.5 ps, cooled it to 1400 K in 9 ps and then to 100 K, and relaxed it. r²SCAN in VASP at 420 eV (PAW, Γ point, dipole correction) then relaxed it for up to 12 steps, towards 0.12 eV/Å. Atoms tagged 0 stayed where the potentials put them, and those tagged 2 moved as one body. A threshold shift is the vacuum step of a blank, which is the same stack with a layer of HfO₂, less this stack's. The learned potential is poor for open 4f shells, so it melted Y in place of Gd, and only the DFT relaxation tells the two apart. There Gd is trivalent, with its 4f electrons held in the core, so their levels are left out of the gap. Our DFT code has no PAW file of Eu, Gd or Yb with 4f in the core, so VASP calculated these cells. The undoped ones are our DFT code's. The blank's layer has as many cations as this one. What HSE06 adds to the blank is taken from a blank with eight. No cell was tested for whether bonds still join the silica to the hafnia.", "check_against_measurements": "At this dose the method failed its check. With La, Al and Y, mean shifts from the blank were 0.37 V off, where predicting no shift gives 0.29, though the three came out in the measured order. From the stack with no layer, which wasn't the check's zero, they were 0.20 V off. The measured values were interpolated or scaled from other doses, and the other elements and quantities are unchecked at this one. Measured with Gd alone, in other stacks: about −0.35 V from a cap of unknown dose, though +0.11 V without the gate's silicon overlayer (Caraveo-Frescas et al., Applied Physics Letters, 2012). Measured with La alone, in other stacks: −55 mV for each 10¹⁴/cm² (Suarez-Segovia et al., IEEE Electron Device Letters), and −0.35 V from a cap of unknown dose (Sato et al., VLSI Symposium 2008).", "limits": "There is no silicon channel, gate metal or fixed charge, and the layer was put at the interface by hand. The potentials have no explicit long-range electrostatics. PET-MAD's energies favour large dipoles more than r²SCAN's do, so it probably exaggerates differences between layers. The slab's free faces can set its gap. The melt's height is fixed by an assumed volume for each oxide, which the added thickness mostly repeats.", "note": "This is one small glass. Its step scatters from glass to glass by 0.6 to 1.2 V, depending on the layer, so only the mean of many is a prediction. A state's shares are of its weight inside VASP's PAW spheres, and another division would give other shares.", "zero_of_the_shifts": "The blank only adds HfO₂ to HfO₂, which should shift nothing, yet its vacuum step lies 0.41 ± 0.05 V from that of the stack with no layer, for an unknown cause. So the zero of these shifts is unsure by about that much, and those from the blank were mostly more negative than the measured ones.", "threshold_shift_of_all_cells_V": {"mean": -0.717, "standard_error": 0.077, "cells": 127, "mean_from_the_stack_with_no_layer": -0.307}, "r2SCAN": {"vacuum_step_hafnia_less_silica_eV": -0.582, "slab_gap_eV": 3.607, "highest_filled_state_shares": {"Si": 0.0, "O": 0.92, "Hf": 0.03, "La": 0.03, "Gd": 0.01}, "lowest_empty_state_shares": {"Si": 0.05, "O": 0.24, "Hf": 0.02, "La": 0.5, "Gd": 0.19}, "threshold_shift_V": -0.921, "largest_force_left_eV_per_angstrom": 0.199, "dopants": {"Gd": {"effective_coordination_number": 5.33, "oxygen_bond_angstrom": 2.295, "share_of_its_oxygens_on_Si": 0.66, "share_of_its_oxygens_on_Hf": 0.48}, "La": {"effective_coordination_number": 4.63, "oxygen_bond_angstrom": 2.355, "share_of_its_oxygens_on_Si": 0.46, "share_of_its_oxygens_on_Hf": 0.5}}, "Si_O_Si_bridges": 34, "oxygens_on_one_Si": 28, "O_O_bonds": 0}, "structure_from_the_learned_potentials": {"cell_angstrom": [10.5, 10.5, 31.0], "elements": "Si O O Si O O Si O O O O O O O O O O O Si Si O Si O O O O Si Si O O Si O O Si Si O Si O Si Si O O O O Si Si O O O O O O O Si Si O O O Si Si Si O O Si O O O Si O O O Si O O O O Hf O O O O Hf O O O O Hf O O O O O O Hf O Hf O O Hf O O O O Hf Hf Hf Hf Hf O Hf Hf Hf Hf O Hf Hf Hf O Hf O O O O Hf O Hf O O O O O O O O O O Hf O O Hf O Hf O O La Gd O O O O O Gd O La O O Gd La O O Gd O O La Gd La Gd O O O La O O O", "tags": "001001101000110110010000100110111011001001111000011011011100100101110101111211211112112222121222212212221121211121221122111221112212122211222112111111111111111111111111111111", "positions_angstrom": [[9.808, 4.388, 6.084], [6.827, 3.411, 7.878], [0.342, 7.484, 15.71], [0.954, 9.727, 6.531], [6.502, 7.398, 5.535], [5.06, 6.961, 9.868], [3.048, 4.536, 9.374], [2.878, 5.903, 8.44], [8.347, 7.638, 9.864], [0.759, 0.532, 5.546], [5.803, 4.938, 6.087], [9.678, 7.114, 7.539], [10.412, 1.433, 13.675], [1.782, 0.631, 16.623], [9.866, 4.404, 7.699], [3.121, 8.428, 9.227], [6.65, 2.574, 15.556], [4.779, 7.23, 7.372], [6.358, 0.833, 6.519], [8.256, 10.038, 18.549], [8.28, 4.0, 5.69], [10.03, 7.358, 5.976], [0.396, 3.266, 5.591], [7.738, 0.859, 7.418], [5.841, 1.955, 10.062], [0.888, 8.255, 5.85], [6.811, 3.658, 6.281], [10.333, 0.044, 10.784], [2.477, 2.025, 12.558], [4.859, 0.7, 7.235], [9.58, 4.62, 12.962], [3.195, 9.895, 11.526], [5.07, 2.379, 13.59], [3.263, 0.778, 7.67], [5.812, 3.304, 9.195], [0.249, 1.567, 11.184], [3.914, 7.117, 8.716], [10.159, 9.804, 7.553], [3.277, 1.007, 17.222], [6.037, 6.415, 6.73], [4.265, 3.652, 8.697], [3.874, 5.683, 14.143], [1.673, 3.873, 9.737], [8.923, 4.582, 11.499], [5.287, 5.698, 10.864], [0.844, 1.93, 6.396], [7.196, 6.24, 7.889], [6.655, 10.052, 5.538], [10.175, 5.834, 5.409], [8.587, 10.096, 14.585], [10.379, 6.007, 13.268], [2.39, 1.992, 6.959], [1.019, 9.804, 9.999], [0.909, 2.117, 12.631], [7.415, 8.677, 5.932], [9.605, 9.593, 11.833], [8.596, 4.101, 14.113], [3.202, 0.639, 9.296], [9.21, 0.554, 8.065], [8.287, 7.394, 8.307], [9.916, 0.505, 14.921], [6.299, 2.237, 5.675], [8.869, 8.301, 5.288], [2.645, 9.744, 10.047], [10.222, 1.77, 7.596], [0.597, 9.848, 14.86], [2.809, 2.008, 18.425], [5.396, 1.691, 15.066], [7.6, 8.695, 7.575], [9.09, 0.472, 9.679], [2.43, 9.941, 7.199], [9.614, 6.94, 16.629], [0.705, 2.679, 20.532], [9.732, 0.333, 22.032], [10.048, 5.35, 22.012], [6.386, 9.0, 25.701], [4.282, 6.532, 16.021], [5.618, 7.702, 20.479], [2.888, 9.003, 25.702], [8.364, 8.754, 19.543], [8.942, 5.468, 16.526], [9.872, 4.309, 20.104], [10.032, 7.079, 18.175], [4.632, 6.597, 23.698], [9.939, 3.415, 18.297], [1.049, 5.417, 19.858], [4.631, 2.6, 25.274], [9.884, 6.561, 25.659], [1.134, 9.322, 23.889], [2.884, 3.748, 25.712], [4.788, 4.951, 19.988], [6.382, 1.307, 25.645], [2.874, 5.315, 22.111], [2.885, 10.437, 24.169], [1.127, 1.352, 23.689], [6.386, 10.438, 24.172], [4.63, 1.347, 23.689], [4.165, 1.852, 16.152], [9.886, 10.442, 24.175], [9.886, 9.005, 25.707], [8.286, 0.868, 19.501], [4.635, 9.32, 23.883], [8.135, 1.351, 23.693], [4.636, 7.854, 25.279], [0.152, 8.614, 19.274], [7.999, 1.292, 21.441], [1.132, 2.6, 25.279], [1.83, 9.068, 16.381], [6.379, 3.748, 25.702], [1.251, 6.454, 21.558], [4.793, 0.781, 21.465], [1.044, 1.033, 21.496], [8.137, 7.854, 25.28], [2.985, 7.461, 20.61], [6.383, 5.188, 24.178], [2.883, 5.189, 24.185], [4.585, 6.332, 21.474], [6.387, 5.41, 22.015], [1.135, 7.856, 25.284], [9.882, 1.309, 25.65], [2.986, 5.467, 16.987], [0.964, 10.469, 19.853], [3.164, 8.193, 15.308], [9.884, 5.191, 24.186], [8.138, 6.6, 23.697], [4.025, 8.547, 19.103], [10.472, 7.965, 21.139], [6.965, 4.011, 18.316], [8.135, 4.074, 23.892], [8.139, 9.322, 23.887], [5.974, 2.29, 20.95], [2.885, 6.561, 25.655], [6.512, 10.444, 22.057], [2.88, 1.306, 25.64], [1.134, 4.075, 23.897], [6.388, 6.558, 25.65], [7.015, 9.325, 15.609], [1.943, 8.375, 18.28], [4.63, 4.071, 23.887], [8.133, 2.602, 25.279], [9.882, 3.751, 25.711], [6.65, 4.114, 20.262], [2.879, 0.377, 22.048], [1.13, 6.602, 23.701], [7.322, 9.448, 10.746], [0.398, 1.457, 18.222], [3.758, 9.965, 17.442], [9.684, 1.519, 16.166], [4.596, 10.243, 19.896], [5.625, 0.11, 14.867], [5.769, 6.274, 12.248], [7.063, 6.254, 17.803], [7.078, 10.08, 17.471], [9.901, 3.635, 9.698], [5.961, 5.406, 16.085], [5.76, 9.971, 12.04], [0.166, 8.149, 13.468], [4.325, 8.318, 13.18], [6.208, 4.541, 10.21], [5.061, 7.421, 17.767], [2.195, 5.414, 12.88], [8.401, 3.189, 21.07], [5.854, 7.888, 14.859], [7.993, 7.383, 21.42], [8.418, 3.37, 16.583], [2.847, 4.35, 18.809], [4.437, 1.286, 11.764], [3.707, 5.035, 10.892], [8.159, 5.613, 19.895], [9.794, 9.96, 17.892], [6.227, 4.559, 14.016], [8.222, 7.814, 16.424], [0.531, 3.716, 12.737], [2.056, 7.504, 12.674]]}, "structure_after_r2SCAN": {"cell_angstrom": [10.5, 10.5, 31.0], "elements": "Si O O Si O O Si O O O O O O O O O O O Si Si O Si O O O O Si Si O O Si O O Si Si O Si O Si Si O O O O Si Si O O O O O O O Si Si O O O Si Si Si O O Si O O O Si O O O Si O O O O Hf O O O O Hf O O O O Hf O O O O O O Hf O Hf O O Hf O O O O Hf Hf Hf Hf Hf O Hf Hf Hf Hf O Hf Hf Hf O Hf O O O O Hf O Hf O O O O O O O O O O Hf O O Hf O Hf O O La Gd O O O O O Gd O La O O Gd La O O Gd O O La Gd La Gd O O O La O O O", "tags": "001001101000110110010000100110111011001001111000011011011100100101110101111211211112112222121222212212221121211121221122111221112212122211222112111111111111111111111111111111", "positions_angstrom": [[9.808, 4.388, 6.084], [6.827, 3.411, 7.878], [0.561, 7.457, 15.743], [0.954, 9.727, 6.531], [6.502, 7.398, 5.535], [5.07, 6.949, 9.852], [3.072, 4.546, 9.385], [2.878, 5.903, 8.44], [8.388, 7.594, 9.866], [0.759, 0.532, 5.546], [5.803, 4.938, 6.087], [9.678, 7.114, 7.539], [10.536, 1.345, 13.639], [2.026, 0.54, 16.683], [9.866, 4.404, 7.699], [3.158, 8.438, 9.225], [6.81, 2.556, 15.532], [4.779, 7.23, 7.372], [6.358, 0.833, 6.519], [8.563, 10.0, 18.554], [8.28, 4.0, 5.69], [10.03, 7.358, 5.976], [0.396, 3.266, 5.591], [7.738, 0.859, 7.418], [5.866, 1.977, 10.053], [0.888, 8.255, 5.85], [6.811, 3.658, 6.281], [10.434, 0.04, 10.731], [2.575, 2.136, 12.59], [4.859, 0.7, 7.235], [9.667, 4.615, 12.972], [3.142, 9.901, 11.556], [5.229, 2.309, 13.574], [3.263, 0.778, 7.67], [5.822, 3.315, 9.187], [0.381, 1.547, 11.146], [3.914, 7.117, 8.716], [10.159, 9.804, 7.553], [3.525, 0.937, 17.253], [6.037, 6.415, 6.73], [4.265, 3.652, 8.697], [4.064, 5.609, 14.189], [1.701, 3.891, 9.784], [8.951, 4.575, 11.53], [5.349, 5.71, 10.848], [0.844, 1.93, 6.396], [7.196, 6.24, 7.889], [6.655, 10.052, 5.538], [10.175, 5.834, 5.409], [8.779, 10.001, 14.599], [10.495, 5.984, 13.256], [2.39, 1.992, 6.959], [1.067, 9.802, 9.88], [0.996, 2.098, 12.613], [7.415, 8.677, 5.932], [9.847, 9.572, 11.859], [8.724, 4.096, 14.153], [3.248, 0.639, 9.297], [9.21, 0.554, 8.065], [8.287, 7.394, 8.307], [10.1, 0.437, 14.931], [6.299, 2.237, 5.675], [8.869, 8.301, 5.288], [2.686, 9.746, 10.044], [10.222, 1.77, 7.596], [0.816, 9.825, 14.893], [3.077, 1.961, 18.446], [5.586, 1.633, 15.047], [7.6, 8.695, 7.575], [9.13, 0.42, 9.693], [2.43, 9.941, 7.199], [9.836, 6.906, 16.671], [1.0, 2.636, 20.542], [10.041, 0.31, 22.053], [10.347, 5.31, 22.032], [6.696, 8.969, 25.703], [4.496, 6.479, 16.046], [5.933, 7.598, 20.417], [3.198, 8.972, 25.705], [8.663, 8.741, 19.58], [9.165, 5.443, 16.557], [10.159, 4.256, 20.136], [10.288, 7.055, 18.207], [4.943, 6.567, 23.701], [10.174, 3.408, 18.326], [1.341, 5.36, 19.892], [4.941, 2.569, 25.277], [10.194, 6.53, 25.662], [1.445, 9.291, 23.892], [3.195, 3.717, 25.715], [5.086, 4.896, 20.02], [6.692, 1.276, 25.648], [3.186, 5.275, 22.124], [3.195, 10.406, 24.172], [1.437, 1.321, 23.692], [6.697, 10.407, 24.175], [4.941, 1.316, 23.692], [4.35, 1.761, 16.122], [10.196, 10.411, 24.178], [10.196, 8.974, 25.71], [8.666, 0.841, 19.498], [4.946, 9.289, 23.886], [8.445, 1.32, 23.696], [4.946, 7.823, 25.282], [0.434, 8.575, 19.309], [8.313, 1.232, 21.452], [1.442, 2.569, 25.282], [2.003, 9.005, 16.427], [6.69, 3.718, 25.705], [1.556, 6.396, 21.579], [5.107, 0.734, 21.495], [1.346, 0.997, 21.514], [8.448, 7.823, 25.282], [3.287, 7.418, 20.651], [6.693, 5.157, 24.181], [3.193, 5.158, 24.188], [4.886, 6.289, 21.479], [6.676, 5.357, 22.033], [1.445, 7.825, 25.287], [10.193, 1.278, 25.653], [3.22, 5.419, 17.023], [1.224, 10.415, 19.894], [3.351, 8.147, 15.363], [10.195, 5.16, 24.188], [8.448, 6.569, 23.7], [4.293, 8.501, 19.119], [10.782, 7.894, 21.149], [7.195, 3.952, 18.36], [8.446, 4.043, 23.895], [8.449, 9.292, 23.89], [6.285, 2.222, 20.949], [3.195, 6.53, 25.658], [6.831, 10.409, 22.071], [3.191, 1.276, 25.643], [1.444, 4.044, 23.9], [6.698, 6.527, 25.653], [7.216, 9.255, 15.655], [2.212, 8.329, 18.322], [4.94, 4.04, 23.89], [8.443, 2.571, 25.282], [10.192, 3.72, 25.714], [6.941, 4.046, 20.307], [3.183, 0.366, 22.062], [1.441, 6.572, 23.704], [7.557, 9.278, 11.094], [0.625, 1.423, 18.267], [4.054, 9.926, 17.517], [9.888, 1.458, 16.167], [4.893, 10.144, 19.979], [5.891, 0.06, 14.875], [5.847, 6.298, 12.223], [7.266, 6.223, 17.879], [7.368, 10.071, 17.491], [9.93, 3.655, 9.717], [6.171, 5.372, 16.103], [5.758, 9.922, 11.993], [0.411, 8.106, 13.478], [4.451, 8.289, 13.23], [6.253, 4.554, 10.181], [5.279, 7.398, 17.741], [2.377, 5.258, 12.898], [8.697, 3.126, 21.085], [6.063, 7.841, 14.845], [8.312, 7.302, 21.43], [8.599, 3.337, 16.607], [3.14, 4.292, 18.856], [4.498, 1.273, 11.734], [3.777, 5.024, 10.892], [8.45, 5.533, 19.919], [10.091, 9.873, 17.873], [6.365, 4.512, 14.021], [8.446, 7.79, 16.468], [0.563, 3.676, 12.725], [2.279, 7.37, 12.689]]}, "run_times": ["melt and quench of 2 cells with the learned potential PET-MAD, 64 runs (174 atoms): 2,532 to 4,941 s each on 4 vCPUs (AMD EPYC, Intel Xeon).", "r²SCAN relaxation in VASP, 127 runs (174 atoms): 2,236 to 8,205 s each on 16 vCPUs (AMD EPYC, Intel Xeon).", "HSE06 single point in VASP, 4 runs (174 atoms): 1,864 to 2,504 s each on 16 vCPUs (AMD EPYC, Intel Xeon)."]}